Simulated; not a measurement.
{"formula": "NaCaYCl6", "space_group": "P-31c", "property": "refractive index and optical absorption", "method": {"name": "r²SCAN+rVV10 by independent particles, moved to HSE06's gap, without excitons, local fields, phonons or spin–orbit coupling", "program": "dft", "known_error": "In our tests on 54 crystals with direct gaps over 1.2 eV, it missed the refractive index measured below the gap by 3% on average, while Abbe numbers were about a quarter too high, and absorption near the edge was often only half the measured."}, "notes": ["The onsets rest on HSE06's gap, which is too narrow in such halides, and leave out excitons, which lower a real edge and so take back part of that error. In our tests on five, that gap lay from 1.5 eV under the measured edge of absorption to 0.3 above it.", "The remaining notes are on the crystal's structure and ground state.", "The gap of a halide in r²SCAN+rVV10 is typically 25 to 35% too narrow, by our tests."], "values": {"refractive_index_at_long_wavelengths": 1.68, "electronic_permittivity": 2.83, "refractive_index_at_589_nm": 1.71, "refractive_index_at_589_nm_by_polarisation": {"across c": 1.71, "along c": 1.69}, "birefringence_at_long_wavelengths": 0.022, "birefringence_at_589_nm": 0.024, "abbe_number": 43, "onset_of_direct_absorption_at_1_per_μm_eV": 6.54, "onset_above_band_gap_eV": 0.26, "onset_of_direct_absorption_at_10_per_μm_eV": 6.68, "direct_absorption_at_589_nm_per_μm": 0, "efficiency_of_an_ideal_solar_cell_0.5_μm_thick_by_direct_absorption_percent": 0.0}, "structure": {"cell": {"a": 6.869, "c": 11.932}, "sites": [["Na", "2b", 0, 0, 0], ["Ca", "2c", "1/3", "2/3", 0.25], ["Y", "2d", "2/3", "1/3", 0.25], ["Cl", "12i", 0.0094, 0.3521, 0.6269]], "relaxed_in": "r²SCAN+rVV10", "starting_structure": "a calculated one from the Alexandria database"}, "ground_state": {"method": "r²SCAN+rVV10", "program": "dft", "energy_above_hull_meV_per_atom": 7, "magnetic_order": "none"}, "notes_on_the_results": {"notes": ["Every transition is moved up by 0.95 eV, which makes the least direct gap 6.41 eV, as in HSE06. The band gap in HSE06 is 6.28 eV, and without phonons nothing is absorbed between the two.", "The transition across r²SCAN+rVV10's least direct gap, at M, is forbidden or nearly so: its Kane energy 2|p|²/m is under 0.01 eV. The first transition at that point whose mean Kane energy is 1 eV or more lies 0.66 eV higher.", "The polarisations' onsets lie close together: their spread, from where one reaches 1 per μm to where all do, is 0.02 eV.", "Up to 13 eV, the mean ε₂, smoothed by 0.1 eV, has peaks of 4.2 at 7.3 eV, 4.7 at 9.5 eV and 4.3 at 10.1 eV."]}, "run_times": {"this_property": ["HSE06 single point with band energies (18 atoms, 12 k-points, bands at 2 k-points): 29 s on 16 vCPUs (Intel Xeon).", "r²SCAN+rVV10 single point with independent-particle optics (18 atoms, 48 k-points, 180 bands, k·p interpolation between the k-points): 2.2 min on 4 vCPUs (Intel Xeon).", "r²SCAN+rVV10 single point with independent-particle optics (18 atoms, 48 k-points, 1 k-point for the optics, 69 empty bands): 56 s on 4 vCPUs (Intel Xeon).", "Together these used 20 vCPU-minutes."]}}